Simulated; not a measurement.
{"material": "amorphous Al₀.₇Hf₀.₃O₁N₀.₄₃ on 4H-SiC", "family": "amorphous insulators on GaN and silicon carbide", "design": {"channel": "4H-SiC", "host": "Al", "guest": "Hf", "share": 0.3, "nitrogen": 0.3}, "what": "one periodic stack of amorphous Al₀.₇Hf₀.₃O₁N₀.₄₃ and 4H-SiC(0001), with two interfaces", "formula": "Al33Hf14C120H24N23O55Si120", "method": "Quenched from the melt with the learned potential PET-MAD, and partly relaxed in r²SCAN with the channel's inner planes held. The barriers use this stack's line-up, HSE06 edges for the channel, and dielectric-dependent PBE0 edges for the vibrating glass. The channel is two mirrored halves, whose backs are capped with hydrogen and face each other across a gap.", "check_against_measurements": {"summary": "Barriers for holes were compared with 18 photoemission values from three groups, mostly of simple oxides on GaN. A change of insulator within one group's values was 0.63 eV off, against 1.03 eV for predicting no change, but among the metal oxides alone it was hardly better than predicting no change. Barriers for electrons failed the same check (1.6 eV off, no better than no change), and oxynitrides, the interface's own dipole and the other properties are unchecked.", "properties": {"barrier for holes": {"bar": "missed, with an error in a change of 0.63 eV, where 0.5 was allowed and predicting no change gives 1.03", "least_change_taken_as_resolved": "0.65 eV"}}, "failed": {"barrier for electrons": "an error in a change of 1.63 eV, against a bar of 0.50 and 1.60 for predicting no change"}}, "known_limit": "Against 12 measured cases on GaN and SiC, ten of this method's conduction edges were within about 0.8 eV, as often high as low. MgO's was about 3 eV too low, and that of an oxide of Al and Ti 1.5 eV too high. So a change in the barrier for electrons between insulators was no better than predicting none.", "caveats": ["By our own rule, a cell is partly crystallised if its cations' strongest Bragg peak is over half a perfect crystal's. Glassy ones have 0.15 to 0.4 of it, and some lie between.", "The hybrid's gaps of these glasses can miss those of real films by about 2 eV either way. Silica's is 9.9 eV against a measured 8.9 (Afanas'ev and Stesmans, 2000), and MgO's barriers on GaN are 2.3 eV for holes and 0.1 for electrons, against a measured 1.2 and 2.8 (Supardan and colleagues, 2019)."], "against_photoemission": "This very pair wasn't compared. In the check's Al₂Hf₂O₇ on 4H-SiC, the insulator's conduction edge over the channel's valence edge is 0.24 eV below one group's measured value, and the barrier for holes is 1.01 eV above one group's measured value. Nitrogen moves the valence edge, and this design may miss by another amount.", "quench_ps": 13.8, "partly_crystallised": false, "strongest_bragg_peak_of_the_cations": 0.267, "barriers_ev": {"electrons": -0.137, "holes": 2.06}, "r2scan_gap_at_one_k_point_ev": 2.462, "largest_force_left_ev_angstrom": 0.078, "structure_from_learned_potential": {"lattice_angstrom": [[9.228, 5.328, 0.0], [-9.228, 5.328, 0.0], [0.0, 0.0, 44.948]], "sites_fractional": [["Si", 0.9954, 0.4991, 0.6112], ["Si", 0.1629, 0.8334, 0.6086], ["Si", 0.9939, 0.003, 0.6098], ["Si", 0.1647, 0.3368, 0.6094], ["Si", 0.3294, 0.6671, 0.6104], ["Si", 0.3279, 0.162, 0.611], ["Si", 0.4954, 0.4948, 0.6109], ["Si", 0.6636, 0.8332, 0.6089], ["Si", 0.4966, 0.0018, 0.6103], ["Si", 0.6639, 0.3306, 0.6091], ["Si", 0.8305, 0.6673, 0.6103], ["Si", 0.8314, 0.1664, 0.6098], ["C", 0.1631, 0.6658, 0.5964], ["C", 0.3291, 0.9992, 0.5954], ["C", 0.1646, 0.1683, 0.5964], ["C", 0.3324, 0.502, 0.5964], ["C", 0.4962, 0.8328, 0.5962], ["C", 0.4955, 0.3292, 0.5963], ["C", 0.6627, 0.6642, 0.5968], ["C", 0.8287, 0.9984, 0.595], ["C", 0.6643, 0.1658, 0.5951], ["C", 0.8301, 0.5005, 0.5963], ["C", 0.996, 0.8348, 0.5956], ["C", 0.9993, 0.3362, 0.5954], ["Si", 0.166, 0.6662, 0.554], ["Si", 0.3327, 0.0003, 0.5537], ["Si", 0.1664, 0.1669, 0.554], ["Si", 0.3331, 0.5004, 0.554], ["Si", 0.4993, 0.8334, 0.5539], ["Si", 0.4989, 0.3321, 0.554], ["Si", 0.666, 0.666, 0.5541], ["Si", 0.8326, 0.9998, 0.5535], ["Si", 0.6663, 0.1665, 0.5537], ["Si", 0.833, 0.4999, 0.554], ["Si", 0.9992, 0.8337, 0.5537], ["Si", 0.9999, 0.3342, 0.5539], ["C", 0.1667, 0.5, 0.5398], ["C", 0.3333, 0.8333, 0.5398], ["C", 0.1667, 1.0, 0.5398], ["C", 0.3333, 0.3333, 0.5398], ["C", 0.5, 0.6667, 0.5398], ["C", 0.5, 0.1667, 0.5398], ["C", 0.6667, 0.5, 0.5398], ["C", 0.8333, 0.8333, 0.5398], ["C", 0.6667, 1.0, 0.5398], ["C", 0.8333, 0.3333, 0.5398], ["C", 0.0, 0.6667, 0.5398], ["C", 0.0, 0.1667, 0.5398], ["Si", 0.1667, 0.5, 0.4976], ["Si", 0.3333, 0.8333, 0.4976], ["Si", 0.1667, 1.0, 0.4976], ["Si", 0.3333, 0.3333, 0.4976], ["Si", 0.5, 0.6667, 0.4976], ["Si", 0.5, 0.1667, 0.4976], ["Si", 0.6667, 0.5, 0.4976], ["Si", 0.8333, 0.8333, 0.4976], ["Si", 0.6667, 1.0, 0.4976], ["Si", 0.8333, 0.3333, 0.4976], ["Si", 0.0, 0.6667, 0.4976], ["Si", 0.0, 0.1667, 0.4976], ["C", 0.1667, 0.6667, 0.4836], ["C", 0.3333, 0.0, 0.4836], ["C", 0.1667, 0.1667, 0.4836], ["C", 0.3333, 0.5, 0.4836], ["C", 0.5, 0.8333, 0.4836], ["C", 0.5, 0.3333, 0.4836], ["C", 0.6667, 0.6667, 0.4836], ["C", 0.8333, 0.0, 0.4836], ["C", 0.6667, 0.1667, 0.4836], ["C", 0.8333, 0.5, 0.4836], ["C", 0.0, 0.8333, 0.4836], ["C", 0.0, 0.3333, 0.4836], ["Si", 0.1667, 0.6667, 0.4416], ["Si", 0.3333, 0.0, 0.4416], ["Si", 0.1667, 0.1667, 0.4416], ["Si", 0.3333, 0.5, 0.4416], ["Si", 0.5, 0.8333, 0.4416], ["Si", 0.5, 0.3333, 0.4416], ["Si", 0.6667, 0.6667, 0.4416], ["Si", 0.8333, 0.0, 0.4416], ["Si", 0.6667, 0.1667, 0.4416], ["Si", 0.8333, 0.5, 0.4416], ["Si", 0.0, 0.8333, 0.4416], ["Si", 0.0, 0.3333, 0.4416], ["C", 1.0, 0.5, 0.4277], ["C", 0.1667, 0.8333, 0.4277], ["C", 0.0, 0.0, 0.4277], ["C", 0.1667, 0.3333, 0.4277], ["C", 0.3333, 0.6667, 0.4277], ["C", 0.3333, 0.1667, 0.4277], ["C", 0.5, 0.5, 0.4277], ["C", 0.6667, 0.8333, 0.4277], ["C", 0.5, 1.0, 0.4277], ["C", 0.6667, 0.3333, 0.4277], ["C", 0.8333, 0.6667, 0.4277], ["C", 0.8333, 0.1667, 0.4277], ["Si", 1.0, 0.5, 0.3856], ["Si", 0.1667, 0.8333, 0.3856], ["Si", 0.0, 0.0, 0.3856], ["Si", 0.1667, 0.3333, 0.3856], ["Si", 0.3333, 0.6667, 0.3856], ["Si", 0.3333, 0.1667, 0.3856], ["Si", 0.5, 0.5, 0.3856], ["Si", 0.6667, 0.8333, 0.3856], ["Si", 0.5, 1.0, 0.3856], ["Si", 0.6667, 0.3333, 0.3856], ["Si", 0.8333, 0.6667, 0.3856], ["Si", 0.8333, 0.1667, 0.3856], ["C", 0.1667, 0.6667, 0.3716], ["C", 0.3333, 0.0, 0.3716], ["C", 0.1667, 0.1667, 0.3716], ["C", 0.3333, 0.5, 0.3716], ["C", 0.5, 0.8333, 0.3716], ["C", 0.5, 0.3333, 0.3716], ["C", 0.6667, 0.6667, 0.3716], ["C", 0.8333, 0.0, 0.3716], ["C", 0.6667, 0.1667, 0.3716], ["C", 0.8333, 0.5, 0.3716], ["C", 0.0, 0.8333, 0.3716], ["C", 0.0, 0.3333, 0.3716], ["H", 0.1667, 0.6667, 0.3478], ["H", 0.3333, 0.0, 0.3478], ["H", 0.1667, 0.1667, 0.3478], ["H", 0.3333, 0.5, 0.3478], ["H", 0.5, 0.8333, 0.3478], ["H", 0.5, 0.3333, 0.3478], ["H", 0.6667, 0.6667, 0.3478], ["H", 0.8333, 0.0, 0.3478], ["H", 0.6667, 0.1667, 0.3478], ["H", 0.8333, 0.5, 0.3478], ["H", 0.0, 0.8333, 0.3478], ["H", 0.0, 0.3333, 0.3478], ["Si", 0.0023, 0.5103, 0.9988], ["Si", 0.1665, 0.8368, 0.0001], ["Si", 0.0082, 0.0119, 0.9997], ["Si", 0.1689, 0.3434, 0.9982], ["Si", 0.3366, 0.6725, 0.9993], ["Si", 0.3377, 0.1719, 0.0014], ["Si", 0.5013, 0.5026, 0.9992], ["Si", 0.672, 0.8412, 0.9993], ["Si", 0.5064, 0.0036, 0.9987], ["Si", 0.6734, 0.3365, 0.9997], ["Si", 0.8351, 0.673, 0.0007], ["Si", 0.8372, 0.1741, 0.9994], ["C", 0.17, 0.6729, 0.0136], ["C", 0.3361, 0.0027, 0.0129], ["C", 0.1723, 0.1767, 0.0135], ["C", 0.3356, 0.5048, 0.0131], ["C", 0.504, 0.8367, 0.0134], ["C", 0.504, 0.3369, 0.014], ["C", 0.6674, 0.6717, 0.013], ["C", 0.8385, 0.0065, 0.0136], ["C", 0.6697, 0.1692, 0.0145], ["C", 0.8362, 0.5068, 0.0142], ["C", 0.0026, 0.8405, 0.0143], ["C", 0.0032, 0.3415, 0.0132], ["Si", 0.1669, 0.6675, 0.0557], ["Si", 0.3341, 0.0002, 0.0557], ["Si", 0.1674, 0.1688, 0.0559], ["Si", 0.3333, 0.5005, 0.0555], ["Si", 0.501, 0.8339, 0.0556], ["Si", 0.5008, 0.3338, 0.0559], ["Si", 0.6665, 0.6675, 0.0557], ["Si", 0.8341, 0.0011, 0.0557], ["Si", 0.6672, 0.1669, 0.0559], ["Si", 0.834, 0.501, 0.0559], ["Si", 0.0004, 0.8344, 0.0561], ["Si", 0.0005, 0.3349, 0.0554], ["C", 0.1667, 0.5, 0.0699], ["C", 0.3333, 0.8333, 0.0699], ["C", 0.1667, 1.0, 0.0699], ["C", 0.3333, 0.3333, 0.0699], ["C", 0.5, 0.6667, 0.0699], ["C", 0.5, 0.1667, 0.0699], ["C", 0.6667, 0.5, 0.0699], ["C", 0.8333, 0.8333, 0.0699], ["C", 0.6667, 1.0, 0.0699], ["C", 0.8333, 0.3333, 0.0699], ["C", 0.0, 0.6667, 0.0699], ["C", 0.0, 0.1667, 0.0699], ["Si", 0.1667, 0.5, 0.112], ["Si", 0.3333, 0.8333, 0.112], ["Si", 0.1667, 1.0, 0.112], ["Si", 0.3333, 0.3333, 0.112], ["Si", 0.5, 0.6667, 0.112], ["Si", 0.5, 0.1667, 0.112], ["Si", 0.6667, 0.5, 0.112], ["Si", 0.8333, 0.8333, 0.112], ["Si", 0.6667, 1.0, 0.112], ["Si", 0.8333, 0.3333, 0.112], ["Si", 0.0, 0.6667, 0.112], ["Si", 0.0, 0.1667, 0.112], ["C", 0.1667, 0.6667, 0.1261], ["C", 0.3333, 0.0, 0.1261], ["C", 0.1667, 0.1667, 0.1261], ["C", 0.3333, 0.5, 0.1261], ["C", 0.5, 0.8333, 0.1261], ["C", 0.5, 0.3333, 0.1261], ["C", 0.6667, 0.6667, 0.1261], ["C", 0.8333, 0.0, 0.1261], ["C", 0.6667, 0.1667, 0.1261], ["C", 0.8333, 0.5, 0.1261], ["C", 0.0, 0.8333, 0.1261], ["C", 0.0, 0.3333, 0.1261], ["Si", 0.1667, 0.6667, 0.1681], ["Si", 0.3333, 0.0, 0.1681], ["Si", 0.1667, 0.1667, 0.1681], ["Si", 0.3333, 0.5, 0.1681], ["Si", 0.5, 0.8333, 0.1681], ["Si", 0.5, 0.3333, 0.1681], ["Si", 0.6667, 0.6667, 0.1681], ["Si", 0.8333, 0.0, 0.1681], ["Si", 0.6667, 0.1667, 0.1681], ["Si", 0.8333, 0.5, 0.1681], ["Si", 0.0, 0.8333, 0.1681], ["Si", 0.0, 0.3333, 0.1681], ["C", 1.0, 0.5, 0.1819], ["C", 0.1667, 0.8333, 0.1819], ["C", 0.0, 0.0, 0.1819], ["C", 0.1667, 0.3333, 0.1819], ["C", 0.3333, 0.6667, 0.1819], ["C", 0.3333, 0.1667, 0.1819], ["C", 0.5, 0.5, 0.1819], ["C", 0.6667, 0.8333, 0.1819], ["C", 0.5, 1.0, 0.1819], ["C", 0.6667, 0.3333, 0.1819], ["C", 0.8333, 0.6667, 0.1819], ["C", 0.8333, 0.1667, 0.1819], ["Si", 1.0, 0.5, 0.2241], ["Si", 0.1667, 0.8333, 0.2241], ["Si", 0.0, 0.0, 0.2241], ["Si", 0.1667, 0.3333, 0.2241], ["Si", 0.3333, 0.6667, 0.2241], ["Si", 0.3333, 0.1667, 0.2241], ["Si", 0.5, 0.5, 0.2241], ["Si", 0.6667, 0.8333, 0.2241], ["Si", 0.5, 1.0, 0.2241], ["Si", 0.6667, 0.3333, 0.2241], ["Si", 0.8333, 0.6667, 0.2241], ["Si", 0.8333, 0.1667, 0.2241], ["C", 0.1667, 0.6667, 0.2381], ["C", 0.3333, 0.0, 0.2381], ["C", 0.1667, 0.1667, 0.2381], ["C", 0.3333, 0.5, 0.2381], ["C", 0.5, 0.8333, 0.2381], ["C", 0.5, 0.3333, 0.2381], ["C", 0.6667, 0.6667, 0.2381], ["C", 0.8333, 0.0, 0.2381], ["C", 0.6667, 0.1667, 0.2381], ["C", 0.8333, 0.5, 0.2381], ["C", 0.0, 0.8333, 0.2381], ["C", 0.0, 0.3333, 0.2381], ["H", 0.1667, 0.6667, 0.2619], ["H", 0.3333, 0.0, 0.2619], ["H", 0.1667, 0.1667, 0.2619], ["H", 0.3333, 0.5, 0.2619], ["H", 0.5, 0.8333, 0.2619], ["H", 0.5, 0.3333, 0.2619], ["H", 0.6667, 0.6667, 0.2619], ["H", 0.8333, 0.0, 0.2619], ["H", 0.6667, 0.1667, 0.2619], ["H", 0.8333, 0.5, 0.2619], ["H", 0.0, 0.8333, 0.2619], ["H", 0.0, 0.3333, 0.2619], ["Al", 0.828, 0.3163, 0.6659], ["N", 0.659, 0.6683, 0.8857], ["Al", 0.4403, 0.9291, 0.8435], ["O", 0.669, 0.6659, 0.7036], ["Al", 0.7408, 0.5817, 0.7259], ["N", 0.5993, 0.9119, 0.8577], ["O", 0.8054, 0.6168, 0.8073], ["Al", 0.8701, 0.768, 0.7802], ["O", 0.5181, 0.9935, 0.9629], ["O", 0.2844, 0.8136, 0.7629], ["O", 0.9863, 0.3252, 0.6919], ["O", 0.7041, 0.0179, 0.7963], ["Hf", 0.1868, 0.5503, 0.932], ["Al", 0.4051, 0.1648, 0.8924], ["Hf", 0.6488, 0.2615, 0.7281], ["Al", 0.2649, 0.3515, 0.8791], ["Al", 0.7002, 0.8936, 0.823], ["O", 0.2571, 0.4314, 0.8453], ["Al", 0.8058, 0.495, 0.8347], ["O", 0.5121, 0.3328, 0.9117], ["O", 0.1802, 0.1538, 0.8153], ["O", 0.3623, 0.2566, 0.8644], ["Hf", 0.8348, 0.2369, 0.7989], ["N", 0.9927, 0.0133, 0.6484], ["O", 0.6954, 0.8618, 0.9617], ["Hf", 0.7204, 0.9626, 0.7487], ["O", 0.4604, 0.6712, 0.7478], ["Hf", 0.1633, 0.5545, 0.8259], ["O", 0.3404, 0.1703, 0.963], ["N", 0.4636, 0.2669, 0.7065], ["O", 0.8445, 0.6962, 0.9637], ["O", 0.3312, 0.53, 0.8977], ["Al", 0.4114, 0.2987, 0.7451], ["O", 0.3674, 0.1276, 0.7654], ["Al", 0.4221, 0.9961, 0.7724], ["O", 0.4827, 0.4718, 0.6468], ["N", 0.1216, 0.6773, 0.9068], ["N", 0.8364, 0.1789, 0.9611], ["Al", 0.764, 0.4777, 0.7769], ["O", 0.7835, 0.2097, 0.8434], ["Al", 0.9791, 0.6728, 0.9401], ["N", 0.9879, 0.507, 0.6498], ["O", 0.0759, 0.6227, 0.7967], ["Al", 0.4993, 0.8466, 0.6616], ["O", 0.0793, 0.6469, 0.6986], ["O", 0.497, 0.4815, 0.9632], ["N", 0.9115, 0.6571, 0.752], ["O", 0.0465, 0.3347, 0.8072], ["O", 0.3151, 0.7415, 0.8471], ["O", 0.7984, 0.4707, 0.7067], ["Hf", 0.8216, 0.8496, 0.6772], ["Al", 0.9627, 0.5215, 0.7313], ["O", 0.6635, 0.3177, 0.646], ["Al", 0.1832, 0.0105, 0.9464], ["O", 0.6751, 0.1167, 0.9106], ["O", 0.5113, 0.8161, 0.6984], ["N", 0.9979, 0.5239, 0.9605], ["Al", 0.28, 0.6303, 0.7598], ["Al", 0.9683, 0.5046, 0.891], ["N", 0.1336, 0.5027, 0.7351], ["O", 0.8362, 0.9819, 0.9146], ["N", 0.2333, 0.2745, 0.7595], ["N", 0.3109, 0.5561, 0.7942], ["Al", 0.1926, 0.1006, 0.7777], ["Al", 0.674, 0.0243, 0.9434], ["Hf", 0.8528, 0.859, 0.8829], ["O", 0.7005, 0.3466, 0.8083], ["O", 0.6749, 0.1922, 0.6905], ["Al", 0.6759, 0.1032, 0.8727], ["O", 0.8195, 0.9717, 0.7097], ["Al", 0.1384, 0.9833, 0.6637], ["N", 0.8247, 0.3604, 0.7582], ["Al", 0.8594, 0.8635, 0.9454], ["Al", 0.0549, 0.9721, 0.8273], ["O", 0.1366, 0.2017, 0.696], ["Al", 0.6608, 0.4966, 0.8943], ["Al", 0.1232, 0.8439, 0.8939], ["O", 0.1597, 0.3518, 0.9607], ["O", 0.1514, 0.842, 0.9628], ["Hf", 0.4854, 0.6795, 0.8668], ["N", 0.8482, 0.1767, 0.6465], ["N", 0.4885, 0.9983, 0.6479], ["O", 0.576, 0.0553, 0.7491], ["O", 0.4345, 0.0292, 0.8119], ["N", 0.9624, 0.8178, 0.9152], ["N", 0.9859, 0.3663, 0.9123], ["N", 0.7228, 0.7984, 0.7729], ["Al", 0.0068, 0.1903, 0.6656], ["O", 0.3271, 0.667, 0.9631], ["O", 0.075, 0.8909, 0.8594], ["Hf", 0.1619, 0.5302, 0.6819], ["O", 0.1456, 0.8323, 0.6456], ["O", 0.8399, 0.6797, 0.6473], ["O", 0.3331, 0.6774, 0.6481], ["O", 0.1689, 0.3422, 0.6469], ["O", 0.342, 0.503, 0.6963], ["O", 0.9645, 0.5195, 0.8516], ["Hf", 0.0769, 0.2845, 0.7333], ["Al", 0.5146, 0.1636, 0.6669], ["N", 0.6743, 0.3348, 0.9621], ["N", 0.0242, 0.0246, 0.9609], ["Hf", 0.4907, 0.2614, 0.8301], ["O", 0.0048, 0.8437, 0.6888], ["O", 0.1443, 0.2071, 0.9003], ["N", 0.6001, 0.4603, 0.755], ["O", 0.4395, 0.3888, 0.8076], ["O", 0.8746, 0.9317, 0.8368], ["O", 0.6523, 0.422, 0.8578], ["Hf", 0.0075, 0.1979, 0.9316], ["Al", 0.0994, 0.7606, 0.7732], ["O", 0.9036, 0.1498, 0.7579], ["Al", 0.2365, 0.3512, 0.806], ["Al", 0.837, 0.3467, 0.9436], ["Al", 0.994, 0.6808, 0.6673], ["O", 0.8204, 0.507, 0.9099], ["O", 0.2641, 0.0136, 0.9105], ["Hf", 0.349, 0.3276, 0.677], ["Hf", 0.5258, 0.5971, 0.7851], ["Al", 0.4974, 0.657, 0.7102], ["N", 0.3222, 0.1466, 0.6507], ["Al", 0.5133, 0.3344, 0.9512], ["N", 0.0646, 0.9057, 0.7881], ["O", 0.575, 0.6974, 0.8256], ["O", 0.6546, 0.8304, 0.6464], ["O", 0.487, 0.0959, 0.8662]]}, "structure_after_r2scan": {"lattice_angstrom": [[9.228, 5.328, 0.0], [-9.228, 5.328, 0.0], [0.0, 0.0, 44.948]], "sites_fractional": [["Si", 0.9954, 0.4955, 0.6112], ["Si", 0.1632, 0.8299, 0.6083], ["Si", 0.9931, 0.9989, 0.6096], ["Si", 0.1642, 0.3334, 0.6092], ["Si", 0.3294, 0.6637, 0.6104], ["Si", 0.3271, 0.1584, 0.6106], ["Si", 0.4953, 0.4914, 0.6108], ["Si", 0.6639, 0.83, 0.609], ["Si", 0.4957, 0.9977, 0.6107], ["Si", 0.663, 0.3271, 0.6094], ["Si", 0.8308, 0.6636, 0.6104], ["Si", 0.8308, 0.1634, 0.6099], ["C", 0.1634, 0.6629, 0.5965], ["C", 0.3292, 0.996, 0.5954], ["C", 0.1636, 0.1652, 0.5963], ["C", 0.3322, 0.499, 0.5966], ["C", 0.4965, 0.8298, 0.5965], ["C", 0.4955, 0.3267, 0.5963], ["C", 0.6629, 0.6614, 0.5971], ["C", 0.8282, 0.9955, 0.5951], ["C", 0.6634, 0.1628, 0.5954], ["C", 0.8296, 0.497, 0.5966], ["C", 0.9962, 0.8315, 0.5957], ["C", 0.9989, 0.3329, 0.5954], ["Si", 0.1661, 0.6655, 0.5539], ["Si", 0.3329, 0.9997, 0.5536], ["Si", 0.1662, 0.1664, 0.5539], ["Si", 0.3331, 0.5, 0.554], ["Si", 0.4994, 0.833, 0.554], ["Si", 0.499, 0.3316, 0.554], ["Si", 0.6661, 0.6654, 0.5541], ["Si", 0.8324, 0.9993, 0.5535], ["Si", 0.6661, 0.1658, 0.5538], ["Si", 0.8327, 0.4993, 0.5541], ["Si", 0.999, 0.8332, 0.5537], ["Si", 0.9999, 0.3337, 0.5538], ["C", 0.1667, 0.5, 0.5398], ["C", 0.3333, 0.8333, 0.5398], ["C", 0.1667, 1.0, 0.5398], ["C", 0.3333, 0.3333, 0.5398], ["C", 0.5, 0.6667, 0.5398], ["C", 0.5, 0.1667, 0.5398], ["C", 0.6667, 0.5, 0.5398], ["C", 0.8333, 0.8333, 0.5398], ["C", 0.6667, 1.0, 0.5398], ["C", 0.8333, 0.3333, 0.5398], ["C", 0.0, 0.6667, 0.5398], ["C", 0.0, 0.1667, 0.5398], ["Si", 0.1667, 0.5, 0.4976], ["Si", 0.3333, 0.8333, 0.4976], ["Si", 0.1667, 1.0, 0.4976], ["Si", 0.3333, 0.3333, 0.4976], ["Si", 0.5, 0.6667, 0.4976], ["Si", 0.5, 0.1667, 0.4976], ["Si", 0.6667, 0.5, 0.4976], ["Si", 0.8333, 0.8333, 0.4976], ["Si", 0.6667, 1.0, 0.4976], ["Si", 0.8333, 0.3333, 0.4976], ["Si", 0.0, 0.6667, 0.4976], ["Si", 0.0, 0.1667, 0.4976], ["C", 0.1667, 0.6667, 0.4836], ["C", 0.3333, 0.0, 0.4836], ["C", 0.1667, 0.1667, 0.4836], ["C", 0.3333, 0.5, 0.4836], ["C", 0.5, 0.8333, 0.4836], ["C", 0.5, 0.3333, 0.4836], ["C", 0.6667, 0.6667, 0.4836], ["C", 0.8333, 0.0, 0.4836], ["C", 0.6667, 0.1667, 0.4836], ["C", 0.8333, 0.5, 0.4836], ["C", 0.0, 0.8333, 0.4836], ["C", 0.0, 0.3333, 0.4836], ["Si", 0.1667, 0.6667, 0.4416], ["Si", 0.3333, 0.0, 0.4416], ["Si", 0.1667, 0.1667, 0.4416], ["Si", 0.3333, 0.5, 0.4416], ["Si", 0.5, 0.8333, 0.4416], ["Si", 0.5, 0.3333, 0.4416], ["Si", 0.6667, 0.6667, 0.4416], ["Si", 0.8333, 0.0, 0.4416], ["Si", 0.6667, 0.1667, 0.4416], ["Si", 0.8333, 0.5, 0.4416], ["Si", 0.0, 0.8333, 0.4416], ["Si", 0.0, 0.3333, 0.4416], ["C", 1.0, 0.5, 0.4277], ["C", 0.1667, 0.8333, 0.4277], ["C", 0.0, 0.0, 0.4277], ["C", 0.1667, 0.3333, 0.4277], ["C", 0.3333, 0.6667, 0.4277], ["C", 0.3333, 0.1667, 0.4277], ["C", 0.5, 0.5, 0.4277], ["C", 0.6667, 0.8333, 0.4277], ["C", 0.5, 1.0, 0.4277], ["C", 0.6667, 0.3333, 0.4277], ["C", 0.8333, 0.6667, 0.4277], ["C", 0.8333, 0.1667, 0.4277], ["Si", 1.0, 0.5, 0.3856], ["Si", 0.1667, 0.8333, 0.3856], ["Si", 0.0, 0.0, 0.3856], ["Si", 0.1667, 0.3333, 0.3856], ["Si", 0.3333, 0.6667, 0.3856], ["Si", 0.3333, 0.1667, 0.3856], ["Si", 0.5, 0.5, 0.3856], ["Si", 0.6667, 0.8333, 0.3856], ["Si", 0.5, 1.0, 0.3856], ["Si", 0.6667, 0.3333, 0.3856], ["Si", 0.8333, 0.6667, 0.3856], ["Si", 0.8333, 0.1667, 0.3856], ["C", 0.1667, 0.6667, 0.3716], ["C", 0.3333, 0.0, 0.3716], ["C", 0.1667, 0.1667, 0.3716], ["C", 0.3333, 0.5, 0.3716], ["C", 0.5, 0.8333, 0.3716], ["C", 0.5, 0.3333, 0.3716], ["C", 0.6667, 0.6667, 0.3716], ["C", 0.8333, 0.0, 0.3716], ["C", 0.6667, 0.1667, 0.3716], ["C", 0.8333, 0.5, 0.3716], ["C", 0.0, 0.8333, 0.3716], ["C", 0.0, 0.3333, 0.3716], ["H", 0.1667, 0.6667, 0.3478], ["H", 0.3333, 0.0, 0.3478], ["H", 0.1667, 0.1667, 0.3478], ["H", 0.3333, 0.5, 0.3478], ["H", 0.5, 0.8333, 0.3478], ["H", 0.5, 0.3333, 0.3478], ["H", 0.6667, 0.6667, 0.3478], ["H", 0.8333, 0.0, 0.3478], ["H", 0.6667, 0.1667, 0.3478], ["H", 0.8333, 0.5, 0.3478], ["H", 0.0, 0.8333, 0.3478], ["H", 0.0, 0.3333, 0.3478], ["Si", 0.0027, 0.5069, 0.9992], ["Si", 0.167, 0.8346, 0.0008], ["Si", 0.007, 0.0071, 0.9997], ["Si", 0.1679, 0.3393, 0.9986], ["Si", 0.3363, 0.6693, 0.9994], ["Si", 0.3366, 0.1687, 0.0014], ["Si", 0.5003, 0.4988, 0.9989], ["Si", 0.6719, 0.8384, 0.9991], ["Si", 0.5048, 0.0011, 0.9995], ["Si", 0.6729, 0.3341, 0.9996], ["Si", 0.8351, 0.6699, 0.0009], ["Si", 0.8361, 0.1711, 0.9993], ["C", 0.1704, 0.6706, 0.0137], ["C", 0.3356, 0.0008, 0.0133], ["C", 0.1714, 0.1734, 0.0134], ["C", 0.3354, 0.502, 0.013], ["C", 0.5036, 0.8341, 0.0134], ["C", 0.5033, 0.3342, 0.0139], ["C", 0.6668, 0.6687, 0.0126], ["C", 0.8379, 0.0038, 0.0134], ["C", 0.6692, 0.1672, 0.0145], ["C", 0.8361, 0.5041, 0.0142], ["C", 0.0023, 0.8373, 0.0145], ["C", 0.0026, 0.3383, 0.0133], ["Si", 0.167, 0.6671, 0.0558], ["Si", 0.3339, 0.9999, 0.0559], ["Si", 0.1672, 0.1682, 0.0558], ["Si", 0.3333, 0.4999, 0.0555], ["Si", 0.5009, 0.8332, 0.0556], ["Si", 0.5006, 0.3333, 0.0559], ["Si", 0.6662, 0.667, 0.0555], ["Si", 0.8339, 0.0006, 0.0556], ["Si", 0.6672, 0.1666, 0.0559], ["Si", 0.8339, 0.5005, 0.0559], ["Si", 0.0002, 0.8339, 0.0562], ["Si", 0.0002, 0.3342, 0.0555], ["C", 0.1667, 0.5, 0.0699], ["C", 0.3333, 0.8333, 0.0699], ["C", 0.1667, 1.0, 0.0699], ["C", 0.3333, 0.3333, 0.0699], ["C", 0.5, 0.6667, 0.0699], ["C", 0.5, 0.1667, 0.0699], ["C", 0.6667, 0.5, 0.0699], ["C", 0.8333, 0.8333, 0.0699], ["C", 0.6667, 1.0, 0.0699], ["C", 0.8333, 0.3333, 0.0699], ["C", 0.0, 0.6667, 0.0699], ["C", 0.0, 0.1667, 0.0699], ["Si", 0.1667, 0.5, 0.112], ["Si", 0.3333, 0.8333, 0.112], ["Si", 0.1667, 1.0, 0.112], ["Si", 0.3333, 0.3333, 0.112], ["Si", 0.5, 0.6667, 0.112], ["Si", 0.5, 0.1667, 0.112], ["Si", 0.6667, 0.5, 0.112], ["Si", 0.8333, 0.8333, 0.112], ["Si", 0.6667, 1.0, 0.112], ["Si", 0.8333, 0.3333, 0.112], ["Si", 0.0, 0.6667, 0.112], ["Si", 0.0, 0.1667, 0.112], ["C", 0.1667, 0.6667, 0.1261], ["C", 0.3333, 0.0, 0.1261], ["C", 0.1667, 0.1667, 0.1261], ["C", 0.3333, 0.5, 0.1261], ["C", 0.5, 0.8333, 0.1261], ["C", 0.5, 0.3333, 0.1261], ["C", 0.6667, 0.6667, 0.1261], ["C", 0.8333, 0.0, 0.1261], ["C", 0.6667, 0.1667, 0.1261], ["C", 0.8333, 0.5, 0.1261], ["C", 0.0, 0.8333, 0.1261], ["C", 0.0, 0.3333, 0.1261], ["Si", 0.1667, 0.6667, 0.1681], ["Si", 0.3333, 0.0, 0.1681], ["Si", 0.1667, 0.1667, 0.1681], ["Si", 0.3333, 0.5, 0.1681], ["Si", 0.5, 0.8333, 0.1681], ["Si", 0.5, 0.3333, 0.1681], ["Si", 0.6667, 0.6667, 0.1681], ["Si", 0.8333, 0.0, 0.1681], ["Si", 0.6667, 0.1667, 0.1681], ["Si", 0.8333, 0.5, 0.1681], ["Si", 0.0, 0.8333, 0.1681], ["Si", 0.0, 0.3333, 0.1681], ["C", 1.0, 0.5, 0.1819], ["C", 0.1667, 0.8333, 0.1819], ["C", 0.0, 0.0, 0.1819], ["C", 0.1667, 0.3333, 0.1819], ["C", 0.3333, 0.6667, 0.1819], ["C", 0.3333, 0.1667, 0.1819], ["C", 0.5, 0.5, 0.1819], ["C", 0.6667, 0.8333, 0.1819], ["C", 0.5, 1.0, 0.1819], ["C", 0.6667, 0.3333, 0.1819], ["C", 0.8333, 0.6667, 0.1819], ["C", 0.8333, 0.1667, 0.1819], ["Si", 1.0, 0.5, 0.2241], ["Si", 0.1667, 0.8333, 0.2241], ["Si", 0.0, 0.0, 0.2241], ["Si", 0.1667, 0.3333, 0.2241], ["Si", 0.3333, 0.6667, 0.2241], ["Si", 0.3333, 0.1667, 0.2241], ["Si", 0.5, 0.5, 0.2241], ["Si", 0.6667, 0.8333, 0.2241], ["Si", 0.5, 1.0, 0.2241], ["Si", 0.6667, 0.3333, 0.2241], ["Si", 0.8333, 0.6667, 0.2241], ["Si", 0.8333, 0.1667, 0.2241], ["C", 0.1667, 0.6667, 0.2381], ["C", 0.3333, 0.0, 0.2381], ["C", 0.1667, 0.1667, 0.2381], ["C", 0.3333, 0.5, 0.2381], ["C", 0.5, 0.8333, 0.2381], ["C", 0.5, 0.3333, 0.2381], ["C", 0.6667, 0.6667, 0.2381], ["C", 0.8333, 0.0, 0.2381], ["C", 0.6667, 0.1667, 0.2381], ["C", 0.8333, 0.5, 0.2381], ["C", 0.0, 0.8333, 0.2381], ["C", 0.0, 0.3333, 0.2381], ["H", 0.1667, 0.6667, 0.2619], ["H", 0.3333, 0.0, 0.2619], ["H", 0.1667, 0.1667, 0.2619], ["H", 0.3333, 0.5, 0.2619], ["H", 0.5, 0.8333, 0.2619], ["H", 0.5, 0.3333, 0.2619], ["H", 0.6667, 0.6667, 0.2619], ["H", 0.8333, 0.0, 0.2619], ["H", 0.6667, 0.1667, 0.2619], ["H", 0.8333, 0.5, 0.2619], ["H", 0.0, 0.8333, 0.2619], ["H", 0.0, 0.3333, 0.2619], ["Al", 0.8259, 0.3119, 0.6665], ["N", 0.6687, 0.6509, 0.8853], ["Al", 0.4427, 0.9069, 0.842], ["O", 0.6702, 0.6495, 0.7039], ["Al", 0.738, 0.5565, 0.7246], ["N", 0.6012, 0.8885, 0.856], ["O", 0.8055, 0.5895, 0.8068], ["Al", 0.8685, 0.7423, 0.7805], ["O", 0.5134, 0.9904, 0.9637], ["O", 0.2839, 0.7908, 0.7625], ["O", 0.9846, 0.3147, 0.6923], ["O", 0.6945, 0.9918, 0.7963], ["Hf", 0.1897, 0.5364, 0.9323], ["Al", 0.409, 0.1475, 0.8919], ["Hf", 0.6436, 0.2372, 0.7281], ["Al", 0.2684, 0.3346, 0.879], ["Al", 0.7018, 0.8584, 0.819], ["O", 0.2443, 0.3982, 0.8447], ["Al", 0.8038, 0.4668, 0.8342], ["O", 0.5113, 0.3164, 0.9112], ["O", 0.1766, 0.1282, 0.814], ["O", 0.3617, 0.2354, 0.8637], ["Hf", 0.8311, 0.2109, 0.7981], ["N", 0.9908, 0.0057, 0.6485], ["O", 0.6961, 0.86, 0.9612], ["Hf", 0.7137, 0.9366, 0.7493], ["O", 0.4675, 0.6591, 0.7479], ["Hf", 0.1634, 0.5311, 0.8254], ["O", 0.3391, 0.1645, 0.9631], ["N", 0.4607, 0.2468, 0.7051], ["O", 0.8474, 0.6916, 0.9638], ["O", 0.337, 0.5162, 0.8965], ["Al", 0.4063, 0.2745, 0.7437], ["O", 0.3619, 0.1013, 0.7632], ["Al", 0.4187, 0.9733, 0.7716], ["O", 0.4819, 0.466, 0.6468], ["N", 0.1253, 0.6649, 0.9072], ["N", 0.8338, 0.175, 0.9608], ["Al", 0.7639, 0.454, 0.776], ["O", 0.7848, 0.1889, 0.843], ["Al", 0.9952, 0.6762, 0.9421], ["N", 0.9894, 0.5006, 0.6499], ["O", 0.0772, 0.5961, 0.7953], ["Al", 0.5009, 0.8404, 0.6619], ["O", 0.0795, 0.6339, 0.699], ["O", 0.4947, 0.4742, 0.963], ["N", 0.906, 0.6325, 0.7515], ["O", 0.0429, 0.3098, 0.8055], ["O", 0.315, 0.7201, 0.8452], ["O", 0.7989, 0.4486, 0.7054], ["Hf", 0.8222, 0.838, 0.6768], ["Al", 0.9613, 0.4989, 0.7303], ["O", 0.6613, 0.3116, 0.6465], ["Al", 0.1834, 0.0064, 0.9457], ["O", 0.6675, 0.0855, 0.9094], ["O", 0.5158, 0.8056, 0.6986], ["N", 0.0004, 0.5193, 0.9608], ["Al", 0.2817, 0.6097, 0.7595], ["Al", 0.9734, 0.4927, 0.8908], ["N", 0.1346, 0.4848, 0.7348], ["O", 0.848, 0.9699, 0.9124], ["N", 0.2285, 0.2501, 0.7584], ["N", 0.3103, 0.5291, 0.7933], ["Al", 0.1888, 0.0752, 0.7764], ["Al", 0.6676, 0.0185, 0.9447], ["Hf", 0.8623, 0.8413, 0.882], ["O", 0.6988, 0.3205, 0.8074], ["O", 0.6731, 0.1766, 0.6903], ["Al", 0.6784, 0.0769, 0.8717], ["O", 0.8204, 0.9518, 0.7112], ["Al", 0.1383, 0.977, 0.6635], ["N", 0.8237, 0.337, 0.7571], ["Al", 0.86, 0.8547, 0.9445], ["Al", 0.0551, 0.9476, 0.8264], ["O", 0.1348, 0.1911, 0.6954], ["Al", 0.6622, 0.4747, 0.8934], ["Al", 0.13, 0.8311, 0.894], ["O", 0.1565, 0.344, 0.9611], ["O", 0.1535, 0.8389, 0.9633], ["Hf", 0.4963, 0.6655, 0.8669], ["N", 0.8476, 0.1729, 0.6466], ["N", 0.4867, 0.991, 0.6485], ["O", 0.5743, 0.0329, 0.7489], ["O", 0.4325, 0.0083, 0.8109], ["N", 0.9701, 0.8061, 0.9156], ["N", 0.9907, 0.3563, 0.9125], ["N", 0.7224, 0.7794, 0.7767], ["Al", 0.0047, 0.1828, 0.6651], ["O", 0.3266, 0.6602, 0.9631], ["O", 0.077, 0.8743, 0.8596], ["Hf", 0.1629, 0.5176, 0.6816], ["O", 0.147, 0.827, 0.6455], ["O", 0.8423, 0.6737, 0.6477], ["O", 0.3341, 0.6712, 0.6484], ["O", 0.1677, 0.337, 0.6471], ["O", 0.3437, 0.4924, 0.6965], ["O", 0.9659, 0.5017, 0.8513], ["Hf", 0.0699, 0.2637, 0.7333], ["Al", 0.5118, 0.156, 0.6672], ["N", 0.6741, 0.332, 0.962], ["N", 0.0228, 0.016, 0.9609], ["Hf", 0.4887, 0.2353, 0.8296], ["O", 0.0085, 0.8369, 0.689], ["O", 0.1576, 0.2009, 0.9035], ["N", 0.598, 0.4342, 0.754], ["O", 0.4349, 0.3599, 0.8067], ["O", 0.8747, 0.9053, 0.8356], ["O", 0.6496, 0.3968, 0.857], ["Hf", 0.0044, 0.1854, 0.9314], ["Al", 0.0969, 0.7338, 0.7722], ["O", 0.8977, 0.1232, 0.7585], ["Al", 0.2301, 0.3233, 0.8054], ["Al", 0.8387, 0.3489, 0.943], ["Al", 1.0, 0.6751, 0.6673], ["O", 0.8171, 0.4774, 0.9089], ["O", 0.2682, 0.001, 0.9107], ["Hf", 0.3491, 0.3186, 0.6762], ["Hf", 0.5207, 0.5675, 0.7852], ["Al", 0.5003, 0.6449, 0.7098], ["N", 0.3196, 0.1401, 0.65], ["Al", 0.5109, 0.3272, 0.9507], ["N", 0.0644, 0.8795, 0.7875], ["O", 0.5706, 0.6639, 0.8257], ["O", 0.6567, 0.8254, 0.6467], ["O", 0.4842, 0.0721, 0.8652]]}, "definitions": "The barrier for holes is the channel's valence edge less the insulator's, and that for electrons is the insulator's conduction edge less the channel's. By our own rule, the glass's valence edge passes over one filled level for every 20 anions, which in oxides usually puts it 0.2 to 0.7 eV under the highest, and with nitrogen can put it further. Its conduction edge passes over up to as many empty levels that are spread over fewer than ten atoms.", "run_times": ["r²SCAN and HSE06 on the channel's crystal (8 atoms): 8 s on 16 vCPUs (Intel Xeon).", "melt, quench and vibrations of the glass with PET-MAD, 6 runs (122 atoms): 1,788 to 2,610 s each on 4 vCPUs (AMD EPYC, Intel Xeon).", "r²SCAN relaxation of the glass in the DFT code, 6 runs (122 atoms): 153 to 693 s each on 16 vCPUs (AMD EPYC).", "levels of the glass in the DFT code, once with HSE06 and twice with dielectric-dependent PBE0, 6 runs (122 atoms): 315 to 506 s each on 16 vCPUs (AMD EPYC).", "melt and quench of the insulator on the channel with PET-MAD, 10 runs (293 atoms): 1,330 to 4,044 s each on 16 vCPUs (AMD EPYC).", "r²SCAN relaxation of the stack in the DFT code, 10 runs (389 atoms): 214 to 770 s each on 16 vCPUs (AMD EPYC, Intel Xeon)."]}